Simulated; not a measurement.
{"formula": "Sr3PdIn3", "space_group": "C2/m", "property": "orbital make-up of the electronic states", "method": {"name": "r²SCAN, with Löwdin's projections of the states", "program": "our DFT code", "known_error": "In our tests on 61 crystals, our DFT code and VASP agreed within 0.05 eV on a centre and 1 point on a share nine times in ten, but another choice of orbitals often changes a share by 10 to 60% of itself, and typically moves a centre by 0.1 eV, or by 0.3 for an early metal's d and 0.7 for a metal's p."}, "notes": ["Our DFT code projects the states on free atoms' orbitals, made orthogonal by Löwdin's method, and our own script averages over energy, so counts and shares are approximate.", "A shell's centre is the mean energy of the middle 80% of its filled states, over all its element's atoms, and its marks are the means around their 10% and 90% points. Its count includes its share of the bonds, so a formally empty shell has one too.", "Energies are from the Fermi level, and states are counted down to −12 eV, or −17 for In 5s and In 5p. A shell may have gaps between its marks, so its centre is a mean and needn't be a level. Weight in a distant band can pull a mark far out, and the centre too.", "Densities of states are of both spins, and are converged to about 5%, except beside narrow peaks and in dips. Those at the Fermi level are averaged over about 0.1 eV, so beside a steep edge they take in its tail.", "The rest of the states lies in shells that aren't named, such as most elements' outer s, or in no orbital, as between the atoms. Most metals' empty p shells aren't projected on, so their neighbours' counts and shares take in part of that weight.", "The empty d shell of Sr is projected on for the shares, and not for the counts.", "The d shell of Sr is wide enough to take in part of the neighbours' states, so its weight at the Fermi level can be too high.", "These states are calculated without spin–orbit coupling, which would split In 5p."], "structure": {"cell": {"a": 12.396, "b": 4.375, "c": 16.909, "beta": 106.89}, "sites": [["Sr", "4i", 0.0129, 0, 0.388], ["Sr", "4i", 0.1152, 0, 0.9223], ["Sr", "4i", 0.2399, 0, 0.2395], ["Pd", "4i", 0.2888, 0, 0.6213], ["In", "4i", 0.32, 0, 0.4603], ["In", "4i", 0.3949, 0, 0.9208], ["In", "4i", 0.4747, 0, 0.7647]], "relaxed_in": "r²SCAN", "starting_structure": "a calculated one from the Alexandria database"}, "values": {"filled_shells": {"Pd 4d": {"electrons_per_atom": 9.5, "centre_eV": -2.96, "lower_mark_eV": -3.7, "upper_mark_eV": -2.2}, "In 5s": {"electrons_per_atom": 1.5, "centre_eV": -5.28, "lower_mark_eV": -6.9, "upper_mark_eV": -2.0}, "In 5p": {"electrons_per_atom": 2.6, "centre_eV": -1.56, "lower_mark_eV": -4.4, "upper_mark_eV": -0.3}}, "states_at_the_fermi_level_per_eV_per_atom": 0.55, "mean_states_per_eV_per_atom_in_ranges_from_the_fermi_level": {"−1.5 to 0 eV": 0.59, "−0.3 to 0 eV": 0.55, "0 to 0.3 eV": 0.63, "0 to 1.5 eV": 0.63}, "shares_at_the_fermi_level_percent": {"In 5p": 51, "Sr 4d": 34, "Pd 4d": 5, "In 5s": 3, "the rest": 7}, "states_at_the_fermi_level_per_eV_per_atom_of_its_element": {"Sr 4d": 0.44, "Pd 4d": 0.18, "In 5s": 0.038, "In 5p": 0.66}}, "ground_state": {"method": "r²SCAN", "program": "our DFT code", "energy_above_hull_meV_per_atom": 29, "magnetic_order": "none"}, "notes_on_the_results": {"notes": ["Within 1.5 eV of the Fermi level the density of states, per eV and atom and averaged over about 0.1 eV, is highest (0.78) at +1.10 eV. Within 1.5 eV of the Fermi level it is lowest (0.45) at −1.30 eV."]}, "run_times": {"this_property": ["Our DFT code, r²SCAN single point with density of states, 2 runs (14 atoms, 9×9×9 k-mesh, 16×16×16 k-mesh for the density of states): 4.8 to 5.0 min each on 16 vCPUs (AMD EPYC).", "Of these, the runs added for the analysis of the shells (methods run: r²SCAN) used 80 vCPU-minutes.", "Of these, the runs added for the analysis of the Fermi level (methods run: r²SCAN) used 78 vCPU-minutes.", "A calculation may also rest on runs that weren't added for it."]}}